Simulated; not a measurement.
{"formula": "RaRuTeO6", "space_group": "P312", "property": "Mössbauer parameters", "of": {"nucleus": "99Ru"}, "method": {"name": "r²SCAN", "program": "dft", "known_error": "In our tests its isomer shifts missed 11 measured ones by 0.06 mm/s on average, of a range of 1.9."}, "notes": ["The parameters are for atoms at rest. Velocities are for the γ ray of 89.4 keV. The coupling is eQVzz, for the excited level's tabulated quadrupole moment Q of +231 mb (Stone, IAEA, INDC(NDS)-0833, 2021).", "The hyperfine field rests on the calculated magnetic order, leaves out its orbital and dipolar parts, which can be as large, and isn't given as a value. In our tests on two oxides, with parallel spins, it was 0.9 and 2.9 times the measured one.", "The isomer shift is against Ru metal, from the density at the nucleus by a straight line that is fitted to the measured shifts of 11 sites. Four of those are complex ions, which we calculated in salts of our own choice. We haven't compared this nucleus's calculated couplings with measured ones.", "Spin–orbit coupling is left out, which can move the gradients at and beside Te. In our tests it moved some heavy elements' by next to nothing, and Bi's in Bi₂Se₃ by over half.", "The gradients are those of the magnetic state, whose order, uneven filling of the orbitals or slight distortion can give a site a gradient or an asymmetry that the structure's symmetry forbids.", "The gradient at Ru depends on how its open d shell is filled, which spin–orbit coupling, left out here, can change. In our tests on four salts of Fe with nearly degenerate d orbitals, the splittings were mostly 1.6 to 3 times too large.", "The remaining notes are on the crystal's structure and ground state.", "Nearly all the compounds of Ra from which the hull is built are copies of like elements' compounds, so a missing competing phase is likelier than usual.", "The magnetic orders were compared without spin–orbit coupling, which is strong on Ru, and can change which is lowest.", "r²SCAN can choose the wrong magnetic order, or give one to a crystal that really has none."], "caution": "The crystal's structure or ground state is in some doubt; see the notes after the results.", "values": {"sites": {"Ru": {"isomer_shift_mm_per_s": -0.25, "quadrupole_coupling_mm_per_s": -1.43, "Vzz_1e21_V_per_m2": -18.4, "asymmetry": 0, "Vzz_axis": "along c", "contact_hyperfine_field_T": null}}}, "structure": {"cell": {"a": 5.289, "c": 5.94}, "sites": [["Ra", "1a", 0, 0, 0], ["Ru", "1d", "1/3", "2/3", 0.5], ["Te", "1f", "2/3", "1/3", 0.5], ["O", "6l", 0.3936, 0.0064, 0.6866]], "relaxed_in": "r²SCAN", "starting_structure": "a guess, made by putting other elements into another crystal's structure, with its cell estimated from like compounds, by learned potentials and a fit to DFT's volumes"}, "ground_state": {"method": "r²SCAN", "program": "dft", "energy_above_hull_meV_per_atom": 0, "magnetic_order": "antiferromagnetic"}, "notes_on_the_results": {"notes": ["At Ru the calculation gives a contact hyperfine field of size 37.7 T.", "By Löwdin's projections, Ru's d orbitals hold 6.16 electrons, and dxy + dx²−y² − (dxz + dyz)/2 − dz² is −0.52, with z along the axis of Vzz. These counts move charge from anions to cations, so they compare only between sites with like neighbours, and to about 0.03 electron. A positive imbalance makes Vzz more positive, but uneven p orbitals, which aren't counted, often outweigh it.", "The remaining notes are on the crystal's structure and ground state.", "Without a U, the gap in r²SCAN of a compound with moments on an open d shell can be several times too narrow."]}, "run_times": {"this_property": ["r²SCAN single point with electric field gradients (18 atoms, 196 k-points, spin-polarised): 14 s on 16 vCPUs (AMD EPYC).", "r²SCAN single point (18 atoms, 196 k-points, spin-polarised): 28 s on 16 vCPUs (Intel Xeon).", "Together these used 11 vCPU-minutes."]}}